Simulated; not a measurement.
{"formula": "Y2MoO6", "space_group": "I4_1/acd", "property": "pair of antisites", "of": {"defect": "Mo and Y on each other's sites", "charge": 0}, "method": {"name": "r²SCAN supercell, relaxed in a fixed cell", "program": "dft", "known_error": "It wasn't checked against measurement; in our tests larger cells changed it by up to 0.52 eV, and may change it by more where the two atoms aren't neighbours or leave their sites."}, "notes": ["Two nearby atoms of unlike elements, from among Mo and Y, were exchanged in a supercell of 144 atoms that repeats every 10.9 Å, and all atoms were relaxed in the fixed cell.", "Only the neutral defect was calculated, though in a crystal with a gap a charged one may cost less.", "The remaining notes are on the crystal's structure and ground state.", "The gap in r²SCAN is typically 20 to 30% too narrow, by our tests."], "caution": "Some of these results are doubtful; see the notes after them.", "values": {"energy_to_exchange_two_nearby_atoms_eV": 1.92}, "structure": {"origin_choice": 2, "cell": {"a": 5.474, "c": 30.93}, "sites": [["Y", "16d", 0, 0.25, 0.0366], ["Mo", "8a", 0, 0.25, 0.375], ["O", "16e", 0.2424, 0, 0.25], ["O", "32g", 0.1738, 0.0716, 0.8377]], "relaxed_in": "r²SCAN", "starting_structure": "a guess, made by putting other elements into another crystal's structure, and relaxing or resizing it with learned potentials"}, "ground_state": {"method": "r²SCAN", "program": "dft", "energy_above_hull_meV_per_atom": 18, "magnetic_order": "none"}, "notes_on_the_results": {"notes": ["The pair is Mo–Y (3.87 Å), whose exchange takes 1.92 eV.", "The mean distance to the atoms that were nearest to each site goes from 1.79 to 2.29 Å with Y on Mo's site (4 O, which end at 2.17 to 2.57 Å) and from 2.24 to 1.90 Å with Mo on Y's site (4 O). The distances that shorten by 0.4 Å or more, to under 3.6 Å, are 1 Mo–O from 2.55 to 1.73 Å, 2 Mo–O from 2.76 to 2.19 Å, 1 Mo–O from 2.76 to 2.30 Å, 2 Mo–O from 4.08 to 3.56 Å, 1 O–O from 3.56 to 2.87 Å, 1 O–O from 4.16 to 3.02 Å and 3 more, which may include new bonds. One O atom moves by 1.2 Å.", "The crystal's gap in r²SCAN is 2.72 eV, and the swap leaves 2.0 empty states in it, about 2.3 eV above the valence band. Its filled levels lie up to about 0.2 eV above the valence band.", "A learned potential (PET-OMat) finds the crystal itself ready to distort, which may be its own error, so DFT started from the undistorted crystal. Other minima weren't looked for, and one may be lower.", "The remaining notes are on the crystal's structure and ground state.", "The crystal lies 18 meV per atom above another structure of this formula, a measured one (COD 1533443) in space group C2/c."]}, "run_times": {"this_property": ["Choice of a supercell: 1 s on 16 vCPUs (Intel Xeon).", "The learned potential PET-OMat, relaxations of a supercell with an antisite pair (144 atoms, 1 defect position): 3.1 min on 16 vCPUs (AMD EPYC).", "r²SCAN relaxation in a fixed cell, 2 runs (144 atoms, 4 k-points): 38 s (6 steps) and 2.4 min (12 steps) on 16 vCPUs.", "r²SCAN single point, 3 runs (144 atoms): from 49 s (12 k-points) to 2.2 min (4 k-points, spin-polarised) on 16 vCPUs, summing to 4.1 min.", "r²SCAN single point, 2 runs (36 atoms): 52 s (16 k-points) and 84 s (48 k-points) on 4 vCPUs (Intel Xeon).", "Together these used 2.9 vCPU-hours.", "Its runs, timed or not, include those on the perfect crystal."]}}